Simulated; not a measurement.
{"material": "amorphous Ti₀.₆Si₀.₄O₂ on InGaAs₂", "family": "amorphous insulators on silicon, germanium and other cubic channels", "design": {"channel": "InGaAs2", "host": "Ti", "guest": "Si", "share": 0.4, "nitrogen": 0}, "what": "one periodic stack of amorphous Ti₀.₆Si₀.₄O₂ and InGaAs₂(001), with two interfaces", "formula": "Ga24In24Ti30As40O112Si20", "method": "A stack is periodic, with two abrupt interfaces on InGaAs₂(001), and has no native oxide, interlayer, hydrogen or fixed charge. Both of the channel's faces end in Ga and In. The insulator has just enough extra anions to take the electrons of the faces' cut bonds. The channel is an unstrained, ordered cell of eight atoms, and not a random alloy. The insulator was melted and quenched between the faces by the learned potential PET-MAD, with every mass set to 25 u, under restraints that keep the channel whole, its back bonds free of anions, the anions apart and the film unpolarised. Then r²SCAN relaxed it for up to about eight steps at one k-point, with the channel's inner planes held, and lined up the two sides by the potentials at their atoms. The insulator's edges are medians over 6 cells of the glass alone, which PET-MAD quenched and r²SCAN relaxed. They are from PBE0 with 1/ε∞ of exact exchange, in one snapshot of PET-MAD's zero-point and 300 K vibrations. The channel's edges are HSE06's at r²SCAN's lattice, with the valence edge raised as spin–orbit coupling raises r²SCAN's. The code is our DFT code, but for the channel's lattice and spin–orbit shift and the glass's ε∞, which are VASP's.", "check_against_measurements": {"summary": "This method failed its check, against internal photoemission from one group on 12 channels and photoemission from seven groups on silicon. Between channels, a change in the insulator's conduction edge over the channel's valence edge was 0.68 eV off (root mean square), where 0.5 was allowed and predicting no change gives 0.70. A change of insulator was 0.69 eV off for electrons, against 0.64, and 0.87 for holes, against 0.92. Without silica, both were about twice as far off as predicting no change. Against internal photoemission, the conduction edges of insulators other than silica lay 0.5 eV too low on silicon, on average, and 0.5 eV too high on germanium. Barriers for holes were 0.7 eV too high on average, and Al₂O₃'s and HfO₂'s on silicon 0.9 to 2.3 eV too high. Nine of the alloy channels weren't compared, SiGe among them. The channel's gap, which the barrier for electrons subtracts, is unchecked, as are the density, the permittivity and the bonds.", "properties": {}}, "caveats": ["The potential feels no long-range field, and it sets where the ions near the interface end up, and so the interface's dipole. Melting eight pairs again in r²SCAN moved their mean barriers by up to 0.7 eV, and the standard errors leave that out.", "A stack has a gap if r²SCAN gives it over 0.3 eV at its one k-point. The others are averaged in, and the mean is unsound if they are the majority.", "By our own rule, a cell is partly crystallised if its cations' strongest Bragg peak is over half a perfect crystal's. Glassy ones have 0.15 to 0.4 of it, and some lie between.", "The hybrid's gaps of these glasses can miss those of real films by about 2 eV either way. Silica's is 9.9 eV against a measured 8.9 (Afanas'ev and Stesmans, 2000)."], "this_stack": {"electron_barrier_ev": 2.271, "hole_barrier_ev": 3.327, "r2scan_gap_at_one_k_point_ev": 1.4}, "mean_of_all_stacks": {"electron_barrier_ev": 2.17, "hole_barrier_ev": 3.428, "percent_with_a_gap": 100.0}, "partly_crystallised": false, "strongest_bragg_peak_of_the_cations": 0.245, "mean_atom_of_the_channel_faces": {"bonds_to_insulator_anions": 2.062, "bonds_to_insulator_cations": 0.188, "bonds_along_the_face": 0.0, "share_with_under_four_bonds": 0.062}, "largest_force_left_ev_angstrom": 0.222, "quench_ps": 13.8, "structure_from_learned_potential": {"lattice_angstrom": [[11.782, 0.0, 0.0], [0.0, 11.782, 0.0], [0.0, 0.0, 34.293]], "sites_fractional": [["Ga", 0.999, 0.0287, 0.4267], ["In", 0.246, 0.2326, 0.4232], ["Ga", 0.0238, 0.5293, 0.4318], ["In", 0.2495, 0.7466, 0.4256], ["Ga", 0.5248, 0.0181, 0.4311], ["In", 0.746, 0.2481, 0.4303], ["Ga", 0.5161, 0.5185, 0.4278], ["In", 0.7318, 0.7205, 0.4321], ["As", 0.1188, 0.3817, 0.3891], ["As", 0.3936, 0.1161, 0.3837], ["As", 0.1064, 0.8788, 0.3887], ["As", 0.3893, 0.6275, 0.3842], ["As", 0.61, 0.3707, 0.3879], ["As", 0.8891, 0.1451, 0.3822], ["As", 0.6167, 0.8683, 0.3894], ["As", 0.8923, 0.6311, 0.3881], ["Ga", 0.0062, 0.26, 0.3417], ["In", 0.2476, 0.9943, 0.3442], ["Ga", 0.9999, 0.7546, 0.3436], ["In", 0.2523, 0.5007, 0.3434], ["Ga", 0.5002, 0.2477, 0.3426], ["In", 0.7515, 0.0005, 0.3459], ["Ga", 0.5027, 0.7545, 0.3432], ["In", 0.7524, 0.4991, 0.3463], ["As", 0.1151, 0.125, 0.3006], ["As", 0.385, 0.375, 0.3006], ["As", 0.1151, 0.625, 0.3006], ["As", 0.385, 0.875, 0.3006], ["As", 0.6151, 0.125, 0.3006], ["As", 0.885, 0.375, 0.3006], ["As", 0.6151, 0.625, 0.3006], ["As", 0.885, 0.875, 0.3006], ["Ga", 0.0, 0.0, 0.2577], ["In", 0.25, 0.25, 0.2577], ["Ga", 0.0, 0.5, 0.2577], ["In", 0.25, 0.75, 0.2577], ["Ga", 0.5, 0.0, 0.2577], ["In", 0.75, 0.25, 0.2577], ["Ga", 0.5, 0.5, 0.2577], ["In", 0.75, 0.75, 0.2577], ["As", 0.1151, 0.375, 0.2147], ["As", 0.385, 0.125, 0.2147], ["As", 0.1151, 0.875, 0.2147], ["As", 0.385, 0.625, 0.2147], ["As", 0.6151, 0.375, 0.2147], ["As", 0.885, 0.125, 0.2147], ["As", 0.6151, 0.875, 0.2147], ["As", 0.885, 0.625, 0.2147], ["Ga", 0.0, 0.25, 0.1718], ["In", 0.25, 0.0, 0.1718], ["Ga", 0.0, 0.75, 0.1718], ["In", 0.25, 0.5, 0.1718], ["Ga", 0.5, 0.25, 0.1718], ["In", 0.75, 0.0, 0.1718], ["Ga", 0.5, 0.75, 0.1718], ["In", 0.75, 0.5, 0.1718], ["As", 0.1151, 0.125, 0.1288], ["As", 0.385, 0.375, 0.1288], ["As", 0.1151, 0.625, 0.1288], ["As", 0.385, 0.875, 0.1288], ["As", 0.6151, 0.125, 0.1288], ["As", 0.885, 0.375, 0.1288], ["As", 0.6151, 0.625, 0.1288], ["As", 0.885, 0.875, 0.1288], ["Ga", 0.9991, 0.0047, 0.0862], ["In", 0.2506, 0.2462, 0.0882], ["Ga", 0.9987, 0.4999, 0.0853], ["In", 0.2476, 0.7488, 0.0855], ["Ga", 0.4984, 0.0005, 0.0897], ["In", 0.7522, 0.2558, 0.0829], ["Ga", 0.5032, 0.4979, 0.0869], ["In", 0.7458, 0.7498, 0.0862], ["As", 0.1217, 0.3697, 0.0461], ["As", 0.3847, 0.1208, 0.0462], ["As", 0.1005, 0.8718, 0.0416], ["As", 0.3883, 0.6208, 0.0461], ["As", 0.6119, 0.3824, 0.0387], ["As", 0.9019, 0.1347, 0.0414], ["As", 0.5987, 0.8727, 0.0484], ["As", 0.8653, 0.6105, 0.0434], ["Ga", 0.0235, 0.2604, 0.9962], ["In", 0.2763, 0.9644, 0.0089], ["Ga", 0.9456, 0.7675, 0.0071], ["In", 0.2639, 0.4847, 0.005], ["Ga", 0.5156, 0.2282, 0.0031], ["In", 0.7374, 0.0126, 0.0162], ["Ga", 0.4905, 0.7412, 0.9997], ["In", 0.7117, 0.5273, 0.9888], ["O", 0.1715, 0.8861, 0.688], ["O", 0.9578, 0.7046, 0.9572], ["O", 0.8076, 0.1892, 0.4826], ["Si", 0.4405, 0.6172, 0.6772], ["Ti", 0.3976, 0.5499, 0.5124], ["Ti", 0.1493, 0.7609, 0.7152], ["O", 0.9645, 0.1707, 0.7855], ["O", 0.9885, 0.697, 0.8706], ["O", 0.8137, 0.5394, 0.5326], ["O", 0.2381, 0.4446, 0.6174], ["Ti", 0.4854, 0.2317, 0.7151], ["Ti", 0.716, 0.2393, 0.8696], ["O", 0.5436, 0.5927, 0.5274], ["Si", 0.4358, 0.915, 0.5902], ["O", 0.4628, 0.0356, 0.4808], ["O", 0.6517, 0.6912, 0.8133], ["O", 0.5587, 0.5983, 0.8808], ["O", 0.1618, 0.7246, 0.614], ["O", 0.1703, 0.1219, 0.8098], ["O", 0.0639, 0.6613, 0.6849], ["Ti", 0.6907, 0.8338, 0.5194], ["O", 0.0766, 0.982, 0.5076], ["O", 0.7405, 0.7837, 0.6497], ["Ti", 0.193, 0.3075, 0.6358], ["Si", 0.64, 0.1645, 0.7868], ["Si", 0.4411, 0.1649, 0.626], ["O", 0.5034, 0.4, 0.7923], ["O", 0.1563, 0.7879, 0.5331], ["Si", 0.2623, 0.135, 0.8443], ["O", 0.833, 0.8688, 0.9905], ["O", 0.4394, 0.4973, 0.653], ["O", 0.0876, 0.2091, 0.5219], ["Ti", 0.7951, 0.6216, 0.8024], ["O", 0.945, 0.4577, 0.471], ["Si", 0.4102, 0.9349, 0.8723], ["O", 0.885, 0.9755, 0.7042], ["Ti", 0.5636, 0.089, 0.9386], ["O", 0.4932, 0.1555, 0.6694], ["O", 0.4683, 0.2074, 0.5309], ["O", 0.482, 0.8398, 0.8492], ["O", 0.1634, 0.727, 0.9389], ["O", 0.1963, 0.161, 0.8856], ["O", 0.0429, 0.0824, 0.6551], ["Ti", 0.8701, 0.0705, 0.8075], ["Si", 0.0669, 0.889, 0.5422], ["O", 0.8566, 0.7467, 0.7797], ["O", 0.5556, 0.819, 0.4936], ["O", 0.1196, 0.5724, 0.9897], ["O", 0.6468, 0.7009, 0.9837], ["O", 0.8802, 0.9845, 0.4571], ["Si", 0.7756, 0.0561, 0.4761], ["Si", 0.1404, 0.1009, 0.4996], ["O", 0.666, 0.1719, 0.9114], ["O", 0.7278, 0.9839, 0.5132], ["O", 0.311, 0.2117, 0.6299], ["Ti", 0.2539, 0.4875, 0.8756], ["Si", 0.073, 0.6281, 0.9509], ["O", 0.0332, 0.8424, 0.7409], ["O", 0.3427, 0.2706, 0.7261], ["Ti", 0.7189, 0.8197, 0.9567], ["O", 0.9397, 0.5594, 0.8127], ["O", 0.7826, 0.7598, 0.4888], ["O", 0.9262, 0.6515, 0.6018], ["O", 0.4209, 0.4196, 0.5587], ["O", 0.0117, 0.5974, 0.5268], ["O", 0.3166, 0.6826, 0.6686], ["Ti", 0.4524, 0.5244, 0.9256], ["Ti", 0.4058, 0.8498, 0.4971], ["O", 0.0709, 0.7393, 0.8042], ["Si", 0.9346, 0.4826, 0.5167], ["O", 0.6142, 0.376, 0.864], ["O", 0.3517, 0.237, 0.835], ["O", 0.4551, 0.597, 0.7234], ["O", 0.7986, 0.3631, 0.8921], ["O", 0.361, 0.244, 0.4667], ["O", 0.828, 0.0062, 0.6218], ["O", 0.632, 0.9395, 0.9545], ["O", 0.8254, 0.1431, 0.8518], ["O", 0.512, 0.2619, 0.6024], ["O", 0.1402, 0.2876, 0.7602], ["Ti", 0.875, 0.6602, 0.9032], ["Si", 0.9741, 0.8181, 0.7833], ["O", 0.7846, 0.5899, 0.8639], ["Ti", 0.0266, 0.7142, 0.6374], ["O", 0.4094, 0.6231, 0.809], ["Ti", 0.6328, 0.4078, 0.7608], ["O", 0.3302, 0.0159, 0.8461], ["O", 0.3617, 0.8356, 0.9812], ["O", 0.1332, 0.6276, 0.4567], ["O", 0.1211, 0.1162, 0.4519], ["Si", 0.0966, 0.1636, 0.7726], ["O", 0.449, 0.0453, 0.6039], ["O", 0.5766, 0.3568, 0.7147], ["O", 0.0097, 0.2909, 0.9011], ["O", 0.5908, 0.191, 0.8312], ["O", 0.3376, 0.695, 0.4971], ["O", 0.5384, 0.1476, 0.7559], ["O", 0.7322, 0.739, 0.5637], ["O", 0.599, 0.4744, 0.94], ["Ti", 0.9233, 0.4014, 0.9232], ["Ti", 0.6325, 0.7274, 0.6181], ["O", 0.4864, 0.0137, 0.9002], ["O", 0.323, 0.8616, 0.9], ["O", 0.7322, 0.5229, 0.7677], ["O", 0.3765, 0.4482, 0.9612], ["O", 0.4485, 0.6689, 0.9509], ["O", 0.2048, 0.3762, 0.9071], ["O", 0.3093, 0.6051, 0.9031], ["O", 0.9437, 0.8263, 0.544], ["Si", 0.5108, 0.3099, 0.5581], ["O", 0.8034, 0.5374, 0.9345], ["Si", 0.0417, 0.6313, 0.8321], ["O", 0.9161, 0.351, 0.9719], ["O", 0.73, 0.0619, 0.7851], ["O", 0.1521, 0.5525, 0.8415], ["Ti", 0.3133, 0.7498, 0.9336], ["O", 0.6293, 0.3723, 0.5475], ["O", 0.4021, 0.4317, 0.8722], ["O", 0.2717, 0.0937, 0.5127], ["O", 0.4549, 0.1863, 0.9557], ["O", 0.3616, 0.6445, 0.5946], ["O", 0.9326, 0.1594, 0.5743], ["O", 0.5355, 0.6981, 0.6583], ["O", 0.7081, 0.2838, 0.7777], ["O", 0.0918, 0.2814, 0.5974], ["O", 0.7819, 0.7803, 0.911], ["O", 0.3348, 0.8789, 0.4521], ["Si", 0.3923, 0.1464, 0.4971], ["Ti", 0.8303, 0.9069, 0.6609], ["Ti", 0.8812, 0.6899, 0.5539], ["Ti", 0.5223, 0.6917, 0.8378], ["O", 0.6356, 0.1325, 0.9905], ["Ti", 0.6586, 0.526, 0.5517], ["O", 0.0227, 0.5342, 0.9197], ["O", 0.4186, 0.4814, 0.4682], ["O", 0.2426, 0.5297, 0.5297], ["Ti", 0.0454, 0.986, 0.6986], ["Si", 0.0163, 0.2579, 0.5586], ["O", 0.3863, 0.9061, 0.5465], ["O", 0.6372, 0.5723, 0.6008], ["Ti", 0.1671, 0.6459, 0.5108], ["Ti", 0.9735, 0.0491, 0.6091], ["O", 0.13, 0.2148, 0.9594], ["O", 0.9734, 0.8559, 0.6485], ["Ti", 0.6837, 0.4952, 0.8923], ["O", 0.6704, 0.0756, 0.4427], ["O", 0.9586, 0.3751, 0.5442], ["O", 0.0761, 0.9601, 0.5824], ["Ti", 0.3452, 0.5932, 0.7616], ["O", 0.2568, 0.7108, 0.7494], ["O", 0.1032, 0.0757, 0.7362], ["O", 0.9452, 0.935, 0.8063], ["O", 0.5558, 0.8459, 0.5928], ["Si", 0.227, 0.3462, 0.73], ["Ti", 0.4776, 0.3286, 0.8375], ["O", 0.6424, 0.5811, 0.4458], ["Si", 0.1379, 0.2555, 0.9138], ["O", 0.3447, 0.8574, 0.6197], ["Ti", 0.3736, 0.4944, 0.6052], ["Si", 0.2948, 0.7322, 0.6241], ["O", 0.2604, 0.4681, 0.7486], ["O", 0.1684, 0.3445, 0.6869]]}, "structure_after_r2scan": {"lattice_angstrom": [[11.782, 0.0, 0.0], [0.0, 11.782, 0.0], [0.0, 0.0, 34.293]], "sites_fractional": [["Ga", 0.998, 0.0346, 0.4259], ["In", 0.2515, 0.2377, 0.4207], ["Ga", 0.025, 0.5349, 0.4313], ["In", 0.2453, 0.7532, 0.4232], ["Ga", 0.527, 0.0215, 0.4291], ["In", 0.7444, 0.2526, 0.4286], ["Ga", 0.5174, 0.5242, 0.4279], ["In", 0.7305, 0.725, 0.4325], ["As", 0.1187, 0.3851, 0.3891], ["As", 0.3946, 0.1171, 0.3817], ["As", 0.1004, 0.8822, 0.3875], ["As", 0.3891, 0.6319, 0.3846], ["As", 0.6069, 0.3736, 0.3875], ["As", 0.8881, 0.1496, 0.3811], ["As", 0.6169, 0.8698, 0.3888], ["As", 0.8909, 0.6346, 0.3883], ["Ga", 0.0091, 0.2624, 0.3415], ["In", 0.2468, 0.994, 0.3439], ["Ga", 0.9989, 0.7533, 0.3429], ["In", 0.254, 0.5027, 0.3437], ["Ga", 0.5007, 0.2493, 0.3418], ["In", 0.7524, 0.0011, 0.3459], ["Ga", 0.5033, 0.7552, 0.3428], ["In", 0.7529, 0.5002, 0.3466], ["As", 0.1151, 0.125, 0.3006], ["As", 0.385, 0.375, 0.3006], ["As", 0.1151, 0.625, 0.3006], ["As", 0.385, 0.875, 0.3006], ["As", 0.6151, 0.125, 0.3006], ["As", 0.885, 0.375, 0.3006], ["As", 0.6151, 0.625, 0.3006], ["As", 0.885, 0.875, 0.3006], ["Ga", 0.0, 0.0, 0.2577], ["In", 0.25, 0.25, 0.2577], ["Ga", 0.0, 0.5, 0.2577], ["In", 0.25, 0.75, 0.2577], ["Ga", 0.5, 0.0, 0.2577], ["In", 0.75, 0.25, 0.2577], ["Ga", 0.5, 0.5, 0.2577], ["In", 0.75, 0.75, 0.2577], ["As", 0.1151, 0.375, 0.2147], ["As", 0.385, 0.125, 0.2147], ["As", 0.1151, 0.875, 0.2147], ["As", 0.385, 0.625, 0.2147], ["As", 0.6151, 0.375, 0.2147], ["As", 0.885, 0.125, 0.2147], ["As", 0.6151, 0.875, 0.2147], ["As", 0.885, 0.625, 0.2147], ["Ga", 0.0, 0.25, 0.1718], ["In", 0.25, 0.0, 0.1718], ["Ga", 0.0, 0.75, 0.1718], ["In", 0.25, 0.5, 0.1718], ["Ga", 0.5, 0.25, 0.1718], ["In", 0.75, 0.0, 0.1718], ["Ga", 0.5, 0.75, 0.1718], ["In", 0.75, 0.5, 0.1718], ["As", 0.1151, 0.125, 0.1288], ["As", 0.385, 0.375, 0.1288], ["As", 0.1151, 0.625, 0.1288], ["As", 0.385, 0.875, 0.1288], ["As", 0.6151, 0.125, 0.1288], ["As", 0.885, 0.375, 0.1288], ["As", 0.6151, 0.625, 0.1288], ["As", 0.885, 0.875, 0.1288], ["Ga", 0.9995, 0.004, 0.0857], ["In", 0.252, 0.2452, 0.0877], ["Ga", 0.9995, 0.4993, 0.085], ["In", 0.2459, 0.7506, 0.0851], ["Ga", 0.4973, 0.0009, 0.0891], ["In", 0.7523, 0.2554, 0.0827], ["Ga", 0.5023, 0.4974, 0.0861], ["In", 0.748, 0.7469, 0.0864], ["As", 0.1198, 0.3673, 0.0455], ["As", 0.3861, 0.1212, 0.0446], ["As", 0.0991, 0.8716, 0.04], ["As", 0.3876, 0.6236, 0.0457], ["As", 0.6126, 0.3799, 0.0377], ["As", 0.9045, 0.1368, 0.0408], ["As", 0.6024, 0.8739, 0.0485], ["As", 0.8682, 0.6105, 0.0422], ["Ga", 0.0252, 0.2598, 0.994], ["In", 0.2719, 0.9693, 0.0071], ["Ga", 0.9436, 0.7684, 0.0045], ["In", 0.26, 0.4871, 0.0054], ["Ga", 0.5201, 0.223, 0.001], ["In", 0.7422, 0.0124, 0.0156], ["Ga", 0.493, 0.7499, 0.0013], ["In", 0.7179, 0.5242, 0.9887], ["O", 0.1719, 0.8933, 0.6872], ["O", 0.9529, 0.6994, 0.9551], ["O", 0.8041, 0.1969, 0.4816], ["Si", 0.4418, 0.6153, 0.6701], ["Ti", 0.3972, 0.5569, 0.5134], ["Ti", 0.1415, 0.7717, 0.7154], ["O", 0.9683, 0.1724, 0.7817], ["O", 0.978, 0.6962, 0.8683], ["O", 0.8152, 0.5485, 0.5319], ["O", 0.2223, 0.4062, 0.6142], ["Ti", 0.4904, 0.2325, 0.7123], ["Ti", 0.7111, 0.2271, 0.8678], ["O", 0.5422, 0.598, 0.5315], ["Si", 0.4363, 0.9151, 0.5857], ["O", 0.4632, 0.0402, 0.4782], ["O", 0.6483, 0.6893, 0.8145], ["O", 0.5504, 0.5805, 0.8787], ["O", 0.156, 0.7359, 0.612], ["O", 0.1699, 0.1212, 0.8089], ["O", 0.0612, 0.6713, 0.6838], ["Ti", 0.6842, 0.8417, 0.5186], ["O", 0.0803, 0.9935, 0.5061], ["O", 0.7353, 0.82, 0.6458], ["Ti", 0.1768, 0.2721, 0.6371], ["Si", 0.6506, 0.1627, 0.7816], ["Si", 0.4369, 0.1591, 0.6249], ["O", 0.5171, 0.3889, 0.7873], ["O", 0.1588, 0.7995, 0.5316], ["Si", 0.2648, 0.1262, 0.8427], ["O", 0.8322, 0.871, 0.9874], ["O", 0.4327, 0.4944, 0.6459], ["O", 0.0922, 0.2249, 0.5155], ["Ti", 0.7915, 0.6202, 0.8019], ["O", 0.9459, 0.4657, 0.4708], ["Si", 0.4015, 0.9255, 0.8719], ["O", 0.8974, 0.0057, 0.6996], ["Ti", 0.5606, 0.0782, 0.9368], ["O", 0.4954, 0.1519, 0.6672], ["O", 0.4753, 0.2119, 0.5283], ["O", 0.4718, 0.826, 0.8503], ["O", 0.1619, 0.712, 0.9367], ["O", 0.2033, 0.1616, 0.8839], ["O", 0.0703, 0.1093, 0.6523], ["Ti", 0.8757, 0.0721, 0.8051], ["Si", 0.0703, 0.9014, 0.5411], ["O", 0.8525, 0.7481, 0.78], ["O", 0.5533, 0.8224, 0.4899], ["O", 0.1091, 0.5602, 0.9877], ["O", 0.6501, 0.6969, 0.9843], ["O", 0.8815, 0.9921, 0.4576], ["Si", 0.7746, 0.063, 0.4754], ["Si", 0.1445, 0.1107, 0.4962], ["O", 0.6708, 0.1483, 0.9085], ["O", 0.7216, 0.9903, 0.5115], ["O", 0.3027, 0.1902, 0.6304], ["Ti", 0.2521, 0.4905, 0.8734], ["Si", 0.0659, 0.6192, 0.949], ["O", 0.0252, 0.8489, 0.7404], ["O", 0.3476, 0.2729, 0.7238], ["Ti", 0.7145, 0.8144, 0.9562], ["O", 0.9363, 0.5572, 0.8107], ["O", 0.7807, 0.7678, 0.4891], ["O", 0.9238, 0.6641, 0.6014], ["O", 0.4133, 0.4187, 0.5562], ["O", 0.0126, 0.6096, 0.5259], ["O", 0.317, 0.678, 0.663], ["Ti", 0.457, 0.5374, 0.9296], ["Ti", 0.4041, 0.8556, 0.4944], ["O", 0.0678, 0.7374, 0.8021], ["Si", 0.9368, 0.4945, 0.5163], ["O", 0.5955, 0.3584, 0.8678], ["O", 0.3649, 0.2148, 0.8315], ["O", 0.4583, 0.5959, 0.7163], ["O", 0.7921, 0.3539, 0.8895], ["O", 0.3704, 0.251, 0.4633], ["O", 0.8511, 0.0409, 0.6202], ["O", 0.6178, 0.9276, 0.9543], ["O", 0.8284, 0.1435, 0.8488], ["O", 0.4949, 0.2642, 0.6016], ["O", 0.1493, 0.2927, 0.7611], ["Ti", 0.8664, 0.6538, 0.9013], ["Si", 0.9705, 0.8192, 0.783], ["O", 0.7784, 0.5775, 0.8624], ["Ti", 0.0233, 0.7269, 0.637], ["O", 0.4154, 0.6221, 0.8013], ["Ti", 0.6413, 0.4043, 0.7557], ["O", 0.3206, 0.0009, 0.8441], ["O", 0.354, 0.8341, 0.9813], ["O", 0.1338, 0.6354, 0.4556], ["O", 0.1259, 0.1201, 0.4485], ["Si", 0.1022, 0.1676, 0.7713], ["O", 0.4533, 0.043, 0.6013], ["O", 0.582, 0.3556, 0.7094], ["O", 0.015, 0.2905, 0.8976], ["O", 0.6024, 0.1871, 0.8258], ["O", 0.3378, 0.7009, 0.4972], ["O", 0.5478, 0.1444, 0.7511], ["O", 0.7371, 0.7544, 0.563], ["O", 0.6005, 0.4733, 0.9405], ["Ti", 0.9206, 0.3937, 0.9198], ["Ti", 0.641, 0.7411, 0.6146], ["O", 0.4788, 0.0083, 0.8979], ["O", 0.3129, 0.8587, 0.9009], ["O", 0.7318, 0.5255, 0.7655], ["O", 0.3762, 0.4543, 0.9617], ["O", 0.4535, 0.6773, 0.9522], ["O", 0.2111, 0.3768, 0.9062], ["O", 0.3249, 0.6041, 0.901], ["O", 0.9478, 0.8383, 0.5432], ["Si", 0.5069, 0.3129, 0.5577], ["O", 0.801, 0.5287, 0.9325], ["Si", 0.0359, 0.6313, 0.8307], ["O", 0.9161, 0.3451, 0.9685], ["O", 0.7402, 0.0594, 0.78], ["O", 0.1481, 0.557, 0.8411], ["Ti", 0.31, 0.7468, 0.9343], ["O", 0.6269, 0.3765, 0.5511], ["O", 0.3772, 0.4304, 0.8527], ["O", 0.2749, 0.1064, 0.5102], ["O", 0.458, 0.1822, 0.9535], ["O", 0.3391, 0.6312, 0.5896], ["O", 0.922, 0.158, 0.5596], ["O", 0.5351, 0.6976, 0.6508], ["O", 0.7194, 0.2808, 0.7713], ["O", 0.0723, 0.2458, 0.5945], ["O", 0.7698, 0.77, 0.9097], ["O", 0.3298, 0.884, 0.4502], ["Si", 0.3973, 0.1536, 0.4944], ["Ti", 0.839, 0.9354, 0.6571], ["Ti", 0.8835, 0.7028, 0.5529], ["Ti", 0.5165, 0.6812, 0.8367], ["O", 0.6378, 0.1255, 0.9877], ["Ti", 0.6621, 0.5294, 0.5531], ["O", 0.0164, 0.5293, 0.9165], ["O", 0.4228, 0.49, 0.4694], ["O", 0.2384, 0.5325, 0.5265], ["Ti", 0.0561, 0.0063, 0.6936], ["Si", 0.0096, 0.2599, 0.5512], ["O", 0.3815, 0.916, 0.5428], ["O", 0.6635, 0.5833, 0.6009], ["Ti", 0.1694, 0.6554, 0.5092], ["Ti", 0.9904, 0.0875, 0.6028], ["O", 0.1316, 0.2147, 0.9571], ["O", 0.9765, 0.8702, 0.648], ["Ti", 0.6779, 0.4821, 0.892], ["O", 0.6723, 0.08, 0.4406], ["O", 0.9664, 0.388, 0.5442], ["O", 0.0791, 0.9766, 0.5809], ["Ti", 0.3481, 0.5979, 0.7543], ["O", 0.2594, 0.7169, 0.7446], ["O", 0.1161, 0.0853, 0.7336], ["O", 0.9474, 0.935, 0.8072], ["O", 0.5567, 0.8473, 0.5847], ["Si", 0.2306, 0.3456, 0.7278], ["Ti", 0.4756, 0.3226, 0.8329], ["O", 0.6462, 0.5822, 0.4457], ["Si", 0.1431, 0.2563, 0.9117], ["O", 0.3494, 0.8499, 0.6146], ["Ti", 0.3491, 0.4803, 0.602], ["Si", 0.2905, 0.7288, 0.6195], ["O", 0.2618, 0.4732, 0.7415], ["O", 0.1657, 0.3315, 0.6858]]}, "definitions": "The barrier for holes is the channel's valence edge less the insulator's, and that for electrons is the insulator's conduction edge less the channel's. By our own rule, the glass's valence edge passes over one filled level for every 20 anions, which in oxides usually puts it 0.2 to 0.7 eV under the highest, and with nitrogen can put it further. Its conduction edge passes over up to as many empty levels that are spread over fewer than ten atoms.", "run_times": ["r²SCAN and HSE06 on the channel's crystal in our DFT code (8 atoms): 279 s on 16 vCPUs (AMD EPYC).", "melt, quench and vibrations of the glass with PET-MAD, 6 runs (105 atoms): 3,016 to 3,149 s each on 4 vCPUs (AMD EPYC).", "r²SCAN relaxation of the glass in our DFT code, 6 runs (105 atoms): 225 to 812 s each on 16 vCPUs (AMD EPYC, Intel Xeon).", "levels of the glass in our DFT code, once with HSE06 and twice with dielectric-dependent PBE0, 6 runs (105 atoms): 251 to 456 s each on 16 vCPUs (AMD EPYC, Intel Xeon).", "melt and quench of the insulator on the channel with PET-MAD, 10 runs (250 atoms): 1,207 to 1,949 s each on 16 vCPUs (AMD EPYC).", "r²SCAN relaxation of the stack in our DFT code, 10 runs (250 atoms): 204 to 811 s each on 16 vCPUs (AMD EPYC, Intel Xeon)."]}